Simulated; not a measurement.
{"material": "amorphous Al₀.₈P₀.₂O₁.₇ on GaN", "family": "amorphous insulators on GaN and silicon carbide", "design": {"channel": "GaN", "host": "Al", "guest": "P", "share": 0.2, "nitrogen": 0}, "what": "one periodic stack of amorphous Al₀.₈P₀.₂O₁.₇ and GaN(0001), with two interfaces", "formula": "Al37Ga120H18N120O87P9", "method": "Quenched from the melt with the learned potential PET-MAD, and partly relaxed in r²SCAN with the channel's inner planes held. The barriers use this stack's line-up, HSE06 edges for the channel, and dielectric-dependent PBE0 edges for the vibrating glass. The channel is two mirrored halves, whose backs are capped with hydrogen and face each other across a gap.", "check_against_measurements": {"summary": "Barriers for holes were compared with 18 photoemission values from three groups, mostly of simple oxides on GaN. A change of insulator within one group's values was 0.63 eV off, against 1.03 eV for predicting no change, but among the metal oxides alone it was hardly better than predicting no change. Barriers for electrons failed the same check (1.6 eV off, no better than no change), and oxynitrides, the interface's own dipole and the other properties are unchecked.", "properties": {"barrier for holes": {"bar": "missed, with an error in a change of 0.63 eV, where 0.5 was allowed and predicting no change gives 1.03", "least_change_taken_as_resolved": "0.65 eV"}}, "failed": {"barrier for electrons": "an error in a change of 1.63 eV, against a bar of 0.50 and 1.60 for predicting no change"}}, "known_limit": "Against 12 measured cases on GaN and SiC, ten of this method's conduction edges were within about 0.8 eV, as often high as low. MgO's was about 3 eV too low, and that of an oxide of Al and Ti 1.5 eV too high. So a change in the barrier for electrons between insulators was no better than predicting none.", "caveats": ["By our own rule, a cell is partly crystallised if its cations' strongest Bragg peak is over half a perfect crystal's. Glassy ones have 0.15 to 0.4 of it, and some lie between.", "The hybrid's gaps of these glasses can miss those of real films by about 2 eV either way. Silica's is 9.9 eV against a measured 8.9 (Afanas'ev and Stesmans, 2000), and MgO's barriers on GaN are 2.3 eV for holes and 0.1 for electrons, against a measured 1.2 and 2.8 (Supardan and colleagues, 2019)."], "against_photoemission": "This very pair wasn't compared. In the check's Al₂O₃ on GaN, the insulator's conduction edge over the channel's valence edge is 0.13 eV above the median of 3 series of measurements (whose values span 0.8 eV), and the barrier for holes is within 0.1 eV of the median of 2 series of measurements (whose values span 0.8 eV). This design may miss by another amount.", "quench_ps": 13.8, "partly_crystallised": false, "strongest_bragg_peak_of_the_cations": 0.196, "barriers_ev": {"electrons": 2.548, "holes": 2.415}, "r2scan_gap_at_one_k_point_ev": 2.212, "largest_force_left_ev_angstrom": 0.029, "structure_from_learned_potential": {"lattice_angstrom": [[9.567, 5.524, 0.0], [-9.567, 5.524, 0.0], [0.0, 0.0, 45.641]], "sites_fractional": [["Ga", 0.0022, 0.4927, 0.6164], ["Ga", 0.1568, 0.825, 0.6128], ["Ga", 0.997, 0.9986, 0.6131], ["Ga", 0.1637, 0.3324, 0.6117], ["Ga", 0.337, 0.6761, 0.6156], ["Ga", 0.3317, 0.1662, 0.6149], ["Ga", 0.4939, 0.4975, 0.6137], ["Ga", 0.6666, 0.8349, 0.6145], ["Ga", 0.4969, 0.0038, 0.6176], ["Ga", 0.6711, 0.3332, 0.6141], ["Ga", 0.827, 0.6609, 0.6131], ["Ga", 0.8296, 0.1595, 0.6132], ["N", 0.1647, 0.6616, 0.601], ["N", 0.3261, 0.9971, 0.6015], ["N", 0.1664, 0.166, 0.6], ["N", 0.33, 0.5044, 0.6006], ["N", 0.5027, 0.8408, 0.6008], ["N", 0.5011, 0.3322, 0.6015], ["N", 0.6601, 0.6636, 0.6006], ["N", 0.8315, 0.9949, 0.5989], ["N", 0.6645, 0.1651, 0.6009], ["N", 0.839, 0.4994, 0.6006], ["N", 0.9927, 0.8284, 0.5998], ["N", 0.9969, 0.3285, 0.5996], ["Ga", 0.1664, 0.6651, 0.5581], ["Ga", 0.3331, 0.9998, 0.5583], ["Ga", 0.1667, 0.1661, 0.5574], ["Ga", 0.333, 0.5016, 0.5577], ["Ga", 0.5006, 0.835, 0.5583], ["Ga", 0.5004, 0.3331, 0.558], ["Ga", 0.6658, 0.6669, 0.5577], ["Ga", 0.8329, 0.9991, 0.5571], ["Ga", 0.6659, 0.1657, 0.5581], ["Ga", 0.835, 0.4999, 0.5579], ["Ga", 0.999, 0.8327, 0.5573], ["Ga", 0.9992, 0.3331, 0.5573], ["N", 0.0, 0.5, 0.5438], ["N", 0.1667, 0.8333, 0.5438], ["N", 0.0, 0.0, 0.5438], ["N", 0.1667, 0.3333, 0.5438], ["N", 0.3333, 0.6667, 0.5438], ["N", 0.3333, 0.1667, 0.5438], ["N", 0.5, 0.5, 0.5438], ["N", 0.6667, 0.8333, 0.5438], ["N", 0.5, 0.0, 0.5438], ["N", 0.6667, 0.3333, 0.5438], ["N", 0.8333, 0.6667, 0.5438], ["N", 0.8333, 0.1667, 0.5438], ["Ga", 0.0, 0.5, 0.5009], ["Ga", 0.1667, 0.8333, 0.5009], ["Ga", 0.0, 0.0, 0.5009], ["Ga", 0.1667, 0.3333, 0.5009], ["Ga", 0.3333, 0.6667, 0.5009], ["Ga", 0.3333, 0.1667, 0.5009], ["Ga", 0.5, 0.5, 0.5009], ["Ga", 0.6667, 0.8333, 0.5009], ["Ga", 0.5, 0.0, 0.5009], ["Ga", 0.6667, 0.3333, 0.5009], ["Ga", 0.8333, 0.6667, 0.5009], ["Ga", 0.8333, 0.1667, 0.5009], ["N", 0.1667, 0.6667, 0.4869], ["N", 0.3333, 1.0, 0.4869], ["N", 0.1667, 0.1667, 0.4869], ["N", 0.3333, 0.5, 0.4869], ["N", 0.5, 0.8333, 0.4869], ["N", 0.5, 0.3333, 0.4869], ["N", 0.6667, 0.6667, 0.4869], ["N", 0.8333, 1.0, 0.4869], ["N", 0.6667, 0.1667, 0.4869], ["N", 0.8333, 0.5, 0.4869], ["N", 0.0, 0.8333, 0.4869], ["N", 1.0, 0.3333, 0.4869], ["Ga", 0.1667, 0.6667, 0.444], ["Ga", 0.3333, 1.0, 0.444], ["Ga", 0.1667, 0.1667, 0.444], ["Ga", 0.3333, 0.5, 0.444], ["Ga", 0.5, 0.8333, 0.444], ["Ga", 0.5, 0.3333, 0.444], ["Ga", 0.6667, 0.6667, 0.444], ["Ga", 0.8333, 1.0, 0.444], ["Ga", 0.6667, 0.1667, 0.444], ["Ga", 0.8333, 0.5, 0.444], ["Ga", 0.0, 0.8333, 0.444], ["Ga", 1.0, 0.3333, 0.444], ["N", 0.0, 0.5, 0.43], ["N", 0.1667, 0.8333, 0.43], ["N", 0.0, 0.0, 0.43], ["N", 0.1667, 0.3333, 0.43], ["N", 0.3333, 0.6667, 0.43], ["N", 0.3333, 0.1667, 0.43], ["N", 0.5, 0.5, 0.43], ["N", 0.6667, 0.8333, 0.43], ["N", 0.5, 0.0, 0.43], ["N", 0.6667, 0.3333, 0.43], ["N", 0.8333, 0.6667, 0.43], ["N", 0.8333, 0.1667, 0.43], ["Ga", 0.0, 0.5, 0.3871], ["Ga", 0.1667, 0.8333, 0.3871], ["Ga", 0.0, 0.0, 0.3871], ["Ga", 0.1667, 0.3333, 0.3871], ["Ga", 0.3333, 0.6667, 0.3871], ["Ga", 0.3333, 0.1667, 0.3871], ["Ga", 0.5, 0.5, 0.3871], ["Ga", 0.6667, 0.8333, 0.3871], ["Ga", 0.5, 0.0, 0.3871], ["Ga", 0.6667, 0.3333, 0.3871], ["Ga", 0.8333, 0.6667, 0.3871], ["Ga", 0.8333, 0.1667, 0.3871], ["N", 0.1667, 0.6667, 0.3731], ["N", 0.3333, 1.0, 0.3731], ["N", 0.1667, 0.1667, 0.3731], ["N", 0.3333, 0.5, 0.3731], ["N", 0.5, 0.8333, 0.3731], ["N", 0.5, 0.3333, 0.3731], ["N", 0.6667, 0.6667, 0.3731], ["N", 0.8333, 1.0, 0.3731], ["N", 0.6667, 0.1667, 0.3731], ["N", 0.8333, 0.5, 0.3731], ["N", 0.0, 0.8333, 0.3731], ["N", 1.0, 0.3333, 0.3731], ["H", 0.3333, 1.0, 0.3508], ["H", 0.1667, 0.1667, 0.3508], ["H", 0.3333, 0.5, 0.3508], ["H", 0.5, 0.8333, 0.3508], ["H", 0.6667, 0.6667, 0.3508], ["H", 0.6667, 0.1667, 0.3508], ["H", 0.8333, 0.5, 0.3508], ["H", 0.0, 0.8333, 0.3508], ["H", 1.0, 0.3333, 0.3508], ["Ga", 0.0035, 0.5066, 0.0031], ["Ga", 0.1694, 0.8356, 0.0011], ["Ga", 0.0124, 0.0057, 0.9965], ["Ga", 0.174, 0.3389, 0.998], ["Ga", 0.337, 0.668, 0.0016], ["Ga", 0.3387, 0.1703, 0.0011], ["Ga", 0.5087, 0.5013, 1.0], ["Ga", 0.6717, 0.8305, 0.0004], ["Ga", 0.5002, 0.9985, 0.0013], ["Ga", 0.6694, 0.3362, 0.0025], ["Ga", 0.8399, 0.6749, 0.9986], ["Ga", 0.8278, 0.1651, 0.9969], ["N", 0.1729, 0.6716, 0.0161], ["N", 0.3369, 0.0027, 0.0145], ["N", 0.1711, 0.1732, 0.0138], ["N", 0.3396, 0.5016, 0.0134], ["N", 0.506, 0.8341, 0.0148], ["N", 0.5031, 0.336, 0.0156], ["N", 0.6709, 0.6677, 0.0146], ["N", 0.8401, 0.0039, 0.0108], ["N", 0.6678, 0.1656, 0.0145], ["N", 0.8347, 0.5057, 0.0149], ["N", 0.0068, 0.8402, 0.0144], ["N", 0.9997, 0.3322, 0.011], ["Ga", 0.168, 0.6682, 0.0579], ["Ga", 0.3336, 0.0004, 0.0571], ["Ga", 0.1667, 0.1671, 0.0562], ["Ga", 0.3342, 0.4997, 0.0565], ["Ga", 0.5009, 0.8332, 0.0572], ["Ga", 0.5001, 0.3339, 0.0575], ["Ga", 0.6674, 0.6666, 0.0569], ["Ga", 0.8352, 0.0009, 0.0554], ["Ga", 0.6672, 0.1662, 0.057], ["Ga", 0.8331, 0.5017, 0.0572], ["Ga", 0.0007, 0.8345, 0.0566], ["Ga", 0.9999, 0.3323, 0.0559], ["N", 0.0, 0.5, 0.0709], ["N", 0.1667, 0.8333, 0.0709], ["N", 0.0, 0.0, 0.0709], ["N", 0.1667, 0.3333, 0.0709], ["N", 0.3333, 0.6667, 0.0709], ["N", 0.3333, 0.1667, 0.0709], ["N", 0.5, 0.5, 0.0709], ["N", 0.6667, 0.8333, 0.0709], ["N", 0.5, 0.0, 0.0709], ["N", 0.6667, 0.3333, 0.0709], ["N", 0.8333, 0.6667, 0.0709], ["N", 0.8333, 0.1667, 0.0709], ["Ga", 0.0, 0.5, 0.1138], ["Ga", 0.1667, 0.8333, 0.1138], ["Ga", 0.0, 0.0, 0.1138], ["Ga", 0.1667, 0.3333, 0.1138], ["Ga", 0.3333, 0.6667, 0.1138], ["Ga", 0.3333, 0.1667, 0.1138], ["Ga", 0.5, 0.5, 0.1138], ["Ga", 0.6667, 0.8333, 0.1138], ["Ga", 0.5, 0.0, 0.1138], ["Ga", 0.6667, 0.3333, 0.1138], ["Ga", 0.8333, 0.6667, 0.1138], ["Ga", 0.8333, 0.1667, 0.1138], ["N", 0.1667, 0.6667, 0.1278], ["N", 0.3333, 1.0, 0.1278], ["N", 0.1667, 0.1667, 0.1278], ["N", 0.3333, 0.5, 0.1278], ["N", 0.5, 0.8333, 0.1278], ["N", 0.5, 0.3333, 0.1278], ["N", 0.6667, 0.6667, 0.1278], ["N", 0.8333, 1.0, 0.1278], ["N", 0.6667, 0.1667, 0.1278], ["N", 0.8333, 0.5, 0.1278], ["N", 0.0, 0.8333, 0.1278], ["N", 1.0, 0.3333, 0.1278], ["Ga", 0.1667, 0.6667, 0.1707], ["Ga", 0.3333, 1.0, 0.1707], ["Ga", 0.1667, 0.1667, 0.1707], ["Ga", 0.3333, 0.5, 0.1707], ["Ga", 0.5, 0.8333, 0.1707], ["Ga", 0.5, 0.3333, 0.1707], ["Ga", 0.6667, 0.6667, 0.1707], ["Ga", 0.8333, 1.0, 0.1707], ["Ga", 0.6667, 0.1667, 0.1707], ["Ga", 0.8333, 0.5, 0.1707], ["Ga", 0.0, 0.8333, 0.1707], ["Ga", 1.0, 0.3333, 0.1707], ["N", 0.0, 0.5, 0.1847], ["N", 0.1667, 0.8333, 0.1847], ["N", 0.0, 0.0, 0.1847], ["N", 0.1667, 0.3333, 0.1847], ["N", 0.3333, 0.6667, 0.1847], ["N", 0.3333, 0.1667, 0.1847], ["N", 0.5, 0.5, 0.1847], ["N", 0.6667, 0.8333, 0.1847], ["N", 0.5, 0.0, 0.1847], ["N", 0.6667, 0.3333, 0.1847], ["N", 0.8333, 0.6667, 0.1847], ["N", 0.8333, 0.1667, 0.1847], ["Ga", 0.0, 0.5, 0.2276], ["Ga", 0.1667, 0.8333, 0.2276], ["Ga", 0.0, 0.0, 0.2276], ["Ga", 0.1667, 0.3333, 0.2276], ["Ga", 0.3333, 0.6667, 0.2276], ["Ga", 0.3333, 0.1667, 0.2276], ["Ga", 0.5, 0.5, 0.2276], ["Ga", 0.6667, 0.8333, 0.2276], ["Ga", 0.5, 0.0, 0.2276], ["Ga", 0.6667, 0.3333, 0.2276], ["Ga", 0.8333, 0.6667, 0.2276], ["Ga", 0.8333, 0.1667, 0.2276], ["N", 0.1667, 0.6667, 0.2416], ["N", 0.3333, 1.0, 0.2416], ["N", 0.1667, 0.1667, 0.2416], ["N", 0.3333, 0.5, 0.2416], ["N", 0.5, 0.8333, 0.2416], ["N", 0.5, 0.3333, 0.2416], ["N", 0.6667, 0.6667, 0.2416], ["N", 0.8333, 1.0, 0.2416], ["N", 0.6667, 0.1667, 0.2416], ["N", 0.8333, 0.5, 0.2416], ["N", 0.0, 0.8333, 0.2416], ["N", 1.0, 0.3333, 0.2416], ["H", 0.3333, 1.0, 0.264], ["H", 0.1667, 0.1667, 0.264], ["H", 0.3333, 0.5, 0.264], ["H", 0.5, 0.8333, 0.264], ["H", 0.6667, 0.6667, 0.264], ["H", 0.6667, 0.1667, 0.264], ["H", 0.8333, 0.5, 0.264], ["H", 0.0, 0.8333, 0.264], ["H", 1.0, 0.3333, 0.264], ["O", 0.7505, 0.2085, 0.8951], ["O", 0.6854, 0.8975, 0.706], ["Al", 0.5312, 0.8003, 0.6806], ["O", 0.3476, 0.2103, 0.8621], ["Al", 0.6792, 0.3053, 0.8806], ["Al", 0.7288, 0.2665, 0.9346], ["O", 0.4576, 0.6421, 0.9192], ["O", 0.9579, 0.0958, 0.7995], ["O", 0.2674, 0.5363, 0.7429], ["O", 0.8531, 0.1406, 0.6515], ["Al", 0.9879, 0.2677, 0.6723], ["Al", 0.4669, 0.7687, 0.8936], ["O", 0.456, 0.8087, 0.7545], ["Al", 0.2223, 0.2077, 0.941], ["Al", 0.0785, 0.8735, 0.7743], ["O", 0.8242, 0.7107, 0.8555], ["Al", 0.853, 0.5637, 0.7741], ["P", 0.0178, 0.0264, 0.8915], ["O", 0.223, 0.4214, 0.8989], ["Al", 0.513, 0.3352, 0.9416], ["O", 0.7223, 0.3892, 0.7534], ["P", 0.7473, 0.4944, 0.672], ["Al", 0.4408, 0.0501, 0.6921], ["O", 0.1167, 0.7896, 0.8584], ["P", 0.4199, 0.1379, 0.8496], ["P", 0.3674, 0.0229, 0.7887], ["O", 0.0472, 0.2225, 0.7528], ["O", 0.4964, 0.4754, 0.7462], ["O", 0.3499, 0.84, 0.9093], ["Al", 0.9021, 0.7812, 0.7319], ["Al", 0.0826, 0.9087, 0.6747], ["O", 0.0764, 0.0333, 0.9577], ["O", 0.5791, 0.774, 0.8616], ["O", 0.7142, 0.3641, 0.654], ["O", 0.8555, 0.7447, 0.9618], ["O", 0.703, 0.6374, 0.9063], ["O", 0.2519, 0.0129, 0.7687], ["P", 0.6406, 0.8782, 0.8365], ["Al", 0.2696, 0.5166, 0.9332], ["O", 0.8857, 0.4169, 0.9258], ["O", 0.7435, 0.6313, 0.7395], ["O", 0.3601, 0.203, 0.9615], ["Al", 0.388, 0.7595, 0.7916], ["O", 0.4265, 0.8743, 0.7003], ["Al", 0.3339, 0.6972, 0.7244], ["O", 0.368, 0.1099, 0.816], ["O", 0.7023, 0.8251, 0.7667], ["O", 0.9649, 0.9235, 0.7566], ["O", 0.2088, 0.3085, 0.7955], ["O", 0.7399, 0.1106, 0.7443], ["O", 0.9965, 0.7152, 0.7532], ["O", 0.7805, 0.4874, 0.8778], ["O", 0.3156, 0.2009, 0.6558], ["O", 0.3084, 0.341, 0.6996], ["O", 0.5051, 0.5875, 0.8021], ["Al", 0.0164, 0.8365, 0.9424], ["Al", 0.6415, 0.9116, 0.7426], ["Al", 0.0623, 0.4972, 0.813], ["O", 0.7356, 0.6071, 0.7939], ["P", 0.0065, 0.5597, 0.933], ["O", 0.9956, 0.9796, 0.653], ["Al", 0.3248, 0.4726, 0.8122], ["O", 0.6526, 0.8197, 0.9589], ["Al", 0.0039, 0.8372, 0.846], ["O", 0.5932, 0.5258, 0.8573], ["O", 0.2031, 0.3537, 0.9569], ["O", 0.7421, 0.8352, 0.8214], ["O", 0.5409, 0.1812, 0.7168], ["O", 0.4818, 0.045, 0.6553], ["O", 0.3663, 0.7408, 0.654], ["Al", 0.0197, 0.5137, 0.6914], ["O", 0.3154, 0.871, 0.7975], ["O", 0.48, 0.9517, 0.9609], ["Al", 0.7545, 0.0621, 0.8857], ["O", 0.6229, 0.4557, 0.6922], ["O", 0.1766, 0.662, 0.702], ["O", 0.0317, 0.0017, 0.8591], ["O", 0.2504, 0.9576, 0.6911], ["O", 0.1202, 0.7902, 0.6528], ["Al", 0.6379, 0.1992, 0.7479], ["O", 0.2589, 0.5914, 0.8044], ["Al", 0.6616, 0.6369, 0.826], ["O", 0.5528, 0.5089, 0.9596], ["Al", 0.6152, 0.6623, 0.9375], ["O", 0.3195, 0.6937, 0.8678], ["O", 0.7731, 0.6176, 0.6524], ["O", 0.5905, 0.2801, 0.9136], ["P", 0.3107, 0.3304, 0.6665], ["O", 0.0118, 0.572, 0.9665], ["O", 0.1553, 0.1545, 0.9026], ["Al", 0.62, 0.6307, 0.7686], ["O", 0.6213, 0.929, 0.9075], ["O", 0.3138, 0.6633, 0.9617], ["O", 0.9312, 0.848, 0.697], ["O", 0.3069, 0.432, 0.8497], ["O", 0.5131, 0.1001, 0.7757], ["O", 0.9897, 0.8968, 0.908], ["Al", 0.2647, 0.8014, 0.6758], ["O", 0.9606, 0.5586, 0.7996], ["Al", 0.8725, 0.9169, 0.79], ["Al", 0.3705, 0.4876, 0.7239], ["P", 0.7264, 0.589, 0.8769], ["O", 0.5784, 0.2342, 0.8487], ["O", 0.1661, 0.315, 0.6551], ["O", 0.142, 0.57, 0.9216], ["P", 0.0542, 0.2412, 0.7861], ["O", 0.7213, 0.027, 0.8479], ["O", 0.8761, 0.5409, 0.692], ["O", 0.9965, 0.3364, 0.7938], ["O", 0.6523, 0.3213, 0.9631], ["Al", 0.2665, 0.8212, 0.8745], ["O", 0.3871, 0.9985, 0.8623], ["O", 0.95, 0.1188, 0.6978], ["O", 0.3846, 0.3367, 0.9174], ["O", 0.7596, 0.1359, 0.9555], ["O", 0.9042, 0.0636, 0.8961], ["O", 0.6759, 0.844, 0.655], ["Al", 0.6322, 0.9593, 0.9455], ["O", 0.4302, 0.4625, 0.6529], ["O", 0.5355, 0.8646, 0.8137], ["O", 0.4445, 0.647, 0.7028], ["O", 0.9675, 0.3482, 0.7064], ["O", 0.0221, 0.4493, 0.6555], ["O", 0.9935, 0.8623, 0.8077], ["Al", 0.8404, 0.9558, 0.6789], ["Al", 0.3064, 0.3288, 0.883], ["Al", 0.9184, 0.1957, 0.7282], ["O", 0.182, 0.8516, 0.9598], ["Al", 0.2094, 0.5071, 0.8678], ["O", 0.997, 0.6824, 0.9209], ["Al", 0.6316, 0.4514, 0.7301], ["Al", 0.3129, 0.8157, 0.9464], ["O", 0.06, 0.4618, 0.8494]]}, "structure_after_r2scan": {"lattice_angstrom": [[9.567, 5.524, 0.0], [-9.567, 5.524, 0.0], [0.0, 0.0, 45.641]], "sites_fractional": [["Ga", 0.0028, 0.4932, 0.6165], ["Ga", 0.1569, 0.8255, 0.613], ["Ga", 0.9963, 0.9978, 0.6139], ["Ga", 0.1624, 0.3319, 0.6118], ["Ga", 0.3373, 0.675, 0.6159], ["Ga", 0.3308, 0.1658, 0.6149], ["Ga", 0.4927, 0.4968, 0.6139], ["Ga", 0.6669, 0.8356, 0.6153], ["Ga", 0.4948, 0.0029, 0.6176], ["Ga", 0.6707, 0.3338, 0.6141], ["Ga", 0.8263, 0.6601, 0.6134], ["Ga", 0.8288, 0.1612, 0.6128], ["N", 0.1655, 0.6624, 0.6011], ["N", 0.3254, 0.9975, 0.6013], ["N", 0.1652, 0.1655, 0.6002], ["N", 0.3292, 0.5032, 0.6006], ["N", 0.5029, 0.8406, 0.6011], ["N", 0.5004, 0.3322, 0.6015], ["N", 0.6596, 0.6635, 0.601], ["N", 0.8316, 0.9955, 0.5993], ["N", 0.6618, 0.1647, 0.6009], ["N", 0.8388, 0.4994, 0.6007], ["N", 0.9919, 0.8279, 0.6001], ["N", 0.9973, 0.3298, 0.5993], ["Ga", 0.1665, 0.6652, 0.5583], ["Ga", 0.333, 0.9999, 0.5583], ["Ga", 0.1664, 0.166, 0.5575], ["Ga", 0.3329, 0.5015, 0.5577], ["Ga", 0.5008, 0.8351, 0.5585], ["Ga", 0.5003, 0.3331, 0.5581], ["Ga", 0.6657, 0.667, 0.558], ["Ga", 0.833, 0.999, 0.5574], ["Ga", 0.6652, 0.1656, 0.5582], ["Ga", 0.8351, 0.5001, 0.558], ["Ga", 0.9989, 0.8327, 0.5576], ["Ga", 0.9994, 0.3334, 0.5572], ["N", 0.0, 0.5, 0.5438], ["N", 0.1667, 0.8333, 0.5438], ["N", 0.0, 0.0, 0.5438], ["N", 0.1667, 0.3333, 0.5438], ["N", 0.3333, 0.6667, 0.5438], ["N", 0.3333, 0.1667, 0.5438], ["N", 0.5, 0.5, 0.5438], ["N", 0.6667, 0.8333, 0.5438], ["N", 0.5, 0.0, 0.5438], ["N", 0.6667, 0.3333, 0.5438], ["N", 0.8333, 0.6667, 0.5438], ["N", 0.8333, 0.1667, 0.5438], ["Ga", 0.0, 0.5, 0.5009], ["Ga", 0.1667, 0.8333, 0.5009], ["Ga", 0.0, 0.0, 0.5009], ["Ga", 0.1667, 0.3333, 0.5009], ["Ga", 0.3333, 0.6667, 0.5009], ["Ga", 0.3333, 0.1667, 0.5009], ["Ga", 0.5, 0.5, 0.5009], ["Ga", 0.6667, 0.8333, 0.5009], ["Ga", 0.5, 0.0, 0.5009], ["Ga", 0.6667, 0.3333, 0.5009], ["Ga", 0.8333, 0.6667, 0.5009], ["Ga", 0.8333, 0.1667, 0.5009], ["N", 0.1667, 0.6667, 0.4869], ["N", 0.3333, 1.0, 0.4869], ["N", 0.1667, 0.1667, 0.4869], ["N", 0.3333, 0.5, 0.4869], ["N", 0.5, 0.8333, 0.4869], ["N", 0.5, 0.3333, 0.4869], ["N", 0.6667, 0.6667, 0.4869], ["N", 0.8333, 1.0, 0.4869], ["N", 0.6667, 0.1667, 0.4869], ["N", 0.8333, 0.5, 0.4869], ["N", 0.0, 0.8333, 0.4869], ["N", 1.0, 0.3333, 0.4869], ["Ga", 0.1667, 0.6667, 0.444], ["Ga", 0.3333, 1.0, 0.444], ["Ga", 0.1667, 0.1667, 0.444], ["Ga", 0.3333, 0.5, 0.444], ["Ga", 0.5, 0.8333, 0.444], ["Ga", 0.5, 0.3333, 0.444], ["Ga", 0.6667, 0.6667, 0.444], ["Ga", 0.8333, 1.0, 0.444], ["Ga", 0.6667, 0.1667, 0.444], ["Ga", 0.8333, 0.5, 0.444], ["Ga", 0.0, 0.8333, 0.444], ["Ga", 1.0, 0.3333, 0.444], ["N", 0.0, 0.5, 0.43], ["N", 0.1667, 0.8333, 0.43], ["N", 0.0, 0.0, 0.43], ["N", 0.1667, 0.3333, 0.43], ["N", 0.3333, 0.6667, 0.43], ["N", 0.3333, 0.1667, 0.43], ["N", 0.5, 0.5, 0.43], ["N", 0.6667, 0.8333, 0.43], ["N", 0.5, 0.0, 0.43], ["N", 0.6667, 0.3333, 0.43], ["N", 0.8333, 0.6667, 0.43], ["N", 0.8333, 0.1667, 0.43], ["Ga", 0.0, 0.5, 0.3871], ["Ga", 0.1667, 0.8333, 0.3871], ["Ga", 0.0, 0.0, 0.3871], ["Ga", 0.1667, 0.3333, 0.3871], ["Ga", 0.3333, 0.6667, 0.3871], ["Ga", 0.3333, 0.1667, 0.3871], ["Ga", 0.5, 0.5, 0.3871], ["Ga", 0.6667, 0.8333, 0.3871], ["Ga", 0.5, 0.0, 0.3871], ["Ga", 0.6667, 0.3333, 0.3871], ["Ga", 0.8333, 0.6667, 0.3871], ["Ga", 0.8333, 0.1667, 0.3871], ["N", 0.1667, 0.6667, 0.3731], ["N", 0.3333, 1.0, 0.3731], ["N", 0.1667, 0.1667, 0.3731], ["N", 0.3333, 0.5, 0.3731], ["N", 0.5, 0.8333, 0.3731], ["N", 0.5, 0.3333, 0.3731], ["N", 0.6667, 0.6667, 0.3731], ["N", 0.8333, 1.0, 0.3731], ["N", 0.6667, 0.1667, 0.3731], ["N", 0.8333, 0.5, 0.3731], ["N", 0.0, 0.8333, 0.3731], ["N", 1.0, 0.3333, 0.3731], ["H", 0.3333, 1.0, 0.3508], ["H", 0.1667, 0.1667, 0.3508], ["H", 0.3333, 0.5, 0.3508], ["H", 0.5, 0.8333, 0.3508], ["H", 0.6667, 0.6667, 0.3508], ["H", 0.6667, 0.1667, 0.3508], ["H", 0.8333, 0.5, 0.3508], ["H", 0.0, 0.8333, 0.3508], ["H", 1.0, 0.3333, 0.3508], ["Ga", 0.0023, 0.5058, 0.0033], ["Ga", 0.168, 0.8347, 0.0012], ["Ga", 0.0113, 0.0046, 0.9967], ["Ga", 0.1726, 0.3375, 0.9981], ["Ga", 0.3355, 0.6666, 0.0015], ["Ga", 0.3372, 0.1695, 0.0013], ["Ga", 0.5076, 0.4999, 0.0], ["Ga", 0.6702, 0.8285, 0.0003], ["Ga", 0.4988, 0.9975, 0.0013], ["Ga", 0.6676, 0.3345, 0.0024], ["Ga", 0.8392, 0.6739, 0.9989], ["Ga", 0.8261, 0.1635, 0.9971], ["N", 0.172, 0.6709, 0.0161], ["N", 0.3359, 0.0019, 0.0144], ["N", 0.1699, 0.1722, 0.0139], ["N", 0.3386, 0.5007, 0.0134], ["N", 0.5049, 0.833, 0.0147], ["N", 0.502, 0.3351, 0.0157], ["N", 0.6699, 0.6665, 0.0147], ["N", 0.8386, 0.0024, 0.0108], ["N", 0.6665, 0.1643, 0.0145], ["N", 0.8333, 0.5041, 0.0149], ["N", 0.0061, 0.8397, 0.0146], ["N", 0.9986, 0.3313, 0.0111], ["Ga", 0.168, 0.6682, 0.0578], ["Ga", 0.3336, 0.0003, 0.0571], ["Ga", 0.1665, 0.1671, 0.0563], ["Ga", 0.3342, 0.4997, 0.0565], ["Ga", 0.5008, 0.8331, 0.0571], ["Ga", 0.4999, 0.3339, 0.0575], ["Ga", 0.6672, 0.6664, 0.0569], ["Ga", 0.8349, 0.0007, 0.0554], ["Ga", 0.6668, 0.1661, 0.057], ["Ga", 0.8327, 0.5015, 0.0572], ["Ga", 0.0006, 0.8345, 0.0567], ["Ga", 0.9997, 0.332, 0.0559], ["N", 0.0, 0.5, 0.0709], ["N", 0.1667, 0.8333, 0.0709], ["N", 0.0, 0.0, 0.0709], ["N", 0.1667, 0.3333, 0.0709], ["N", 0.3333, 0.6667, 0.0709], ["N", 0.3333, 0.1667, 0.0709], ["N", 0.5, 0.5, 0.0709], ["N", 0.6667, 0.8333, 0.0709], ["N", 0.5, 0.0, 0.0709], ["N", 0.6667, 0.3333, 0.0709], ["N", 0.8333, 0.6667, 0.0709], ["N", 0.8333, 0.1667, 0.0709], ["Ga", 0.0, 0.5, 0.1138], ["Ga", 0.1667, 0.8333, 0.1138], ["Ga", 0.0, 0.0, 0.1138], ["Ga", 0.1667, 0.3333, 0.1138], ["Ga", 0.3333, 0.6667, 0.1138], ["Ga", 0.3333, 0.1667, 0.1138], ["Ga", 0.5, 0.5, 0.1138], ["Ga", 0.6667, 0.8333, 0.1138], ["Ga", 0.5, 0.0, 0.1138], ["Ga", 0.6667, 0.3333, 0.1138], ["Ga", 0.8333, 0.6667, 0.1138], ["Ga", 0.8333, 0.1667, 0.1138], ["N", 0.1667, 0.6667, 0.1278], ["N", 0.3333, 1.0, 0.1278], ["N", 0.1667, 0.1667, 0.1278], ["N", 0.3333, 0.5, 0.1278], ["N", 0.5, 0.8333, 0.1278], ["N", 0.5, 0.3333, 0.1278], ["N", 0.6667, 0.6667, 0.1278], ["N", 0.8333, 1.0, 0.1278], ["N", 0.6667, 0.1667, 0.1278], ["N", 0.8333, 0.5, 0.1278], ["N", 0.0, 0.8333, 0.1278], ["N", 1.0, 0.3333, 0.1278], ["Ga", 0.1667, 0.6667, 0.1707], ["Ga", 0.3333, 1.0, 0.1707], ["Ga", 0.1667, 0.1667, 0.1707], ["Ga", 0.3333, 0.5, 0.1707], ["Ga", 0.5, 0.8333, 0.1707], ["Ga", 0.5, 0.3333, 0.1707], ["Ga", 0.6667, 0.6667, 0.1707], ["Ga", 0.8333, 1.0, 0.1707], ["Ga", 0.6667, 0.1667, 0.1707], ["Ga", 0.8333, 0.5, 0.1707], ["Ga", 0.0, 0.8333, 0.1707], ["Ga", 1.0, 0.3333, 0.1707], ["N", 0.0, 0.5, 0.1847], ["N", 0.1667, 0.8333, 0.1847], ["N", 0.0, 0.0, 0.1847], ["N", 0.1667, 0.3333, 0.1847], ["N", 0.3333, 0.6667, 0.1847], ["N", 0.3333, 0.1667, 0.1847], ["N", 0.5, 0.5, 0.1847], ["N", 0.6667, 0.8333, 0.1847], ["N", 0.5, 0.0, 0.1847], ["N", 0.6667, 0.3333, 0.1847], ["N", 0.8333, 0.6667, 0.1847], ["N", 0.8333, 0.1667, 0.1847], ["Ga", 0.0, 0.5, 0.2276], ["Ga", 0.1667, 0.8333, 0.2276], ["Ga", 0.0, 0.0, 0.2276], ["Ga", 0.1667, 0.3333, 0.2276], ["Ga", 0.3333, 0.6667, 0.2276], ["Ga", 0.3333, 0.1667, 0.2276], ["Ga", 0.5, 0.5, 0.2276], ["Ga", 0.6667, 0.8333, 0.2276], ["Ga", 0.5, 0.0, 0.2276], ["Ga", 0.6667, 0.3333, 0.2276], ["Ga", 0.8333, 0.6667, 0.2276], ["Ga", 0.8333, 0.1667, 0.2276], ["N", 0.1667, 0.6667, 0.2416], ["N", 0.3333, 1.0, 0.2416], ["N", 0.1667, 0.1667, 0.2416], ["N", 0.3333, 0.5, 0.2416], ["N", 0.5, 0.8333, 0.2416], ["N", 0.5, 0.3333, 0.2416], ["N", 0.6667, 0.6667, 0.2416], ["N", 0.8333, 1.0, 0.2416], ["N", 0.6667, 0.1667, 0.2416], ["N", 0.8333, 0.5, 0.2416], ["N", 0.0, 0.8333, 0.2416], ["N", 1.0, 0.3333, 0.2416], ["H", 0.3333, 1.0, 0.264], ["H", 0.1667, 0.1667, 0.264], ["H", 0.3333, 0.5, 0.264], ["H", 0.5, 0.8333, 0.264], ["H", 0.6667, 0.6667, 0.264], ["H", 0.6667, 0.1667, 0.264], ["H", 0.8333, 0.5, 0.264], ["H", 0.0, 0.8333, 0.264], ["H", 1.0, 0.3333, 0.264], ["O", 0.7465, 0.2041, 0.8954], ["O", 0.6835, 0.8868, 0.7074], ["Al", 0.5306, 0.7942, 0.6815], ["O", 0.3413, 0.2029, 0.8624], ["Al", 0.6743, 0.2999, 0.8808], ["Al", 0.7229, 0.2611, 0.9347], ["O", 0.4511, 0.6377, 0.9192], ["O", 0.9483, 0.0912, 0.7997], ["O", 0.2586, 0.5297, 0.7426], ["O", 0.8452, 0.149, 0.6511], ["Al", 0.983, 0.265, 0.6721], ["Al", 0.4597, 0.7638, 0.8936], ["O", 0.4494, 0.8015, 0.7551], ["Al", 0.2184, 0.2049, 0.9409], ["Al", 0.0697, 0.8674, 0.7749], ["O", 0.8181, 0.7054, 0.8558], ["Al", 0.8459, 0.5564, 0.7752], ["P", 0.0117, 0.0216, 0.8917], ["O", 0.2191, 0.4172, 0.8989], ["Al", 0.5081, 0.3307, 0.9414], ["O", 0.7158, 0.3859, 0.7539], ["P", 0.7454, 0.4913, 0.6724], ["Al", 0.4359, 0.0456, 0.6931], ["O", 0.1107, 0.7858, 0.8585], ["P", 0.4145, 0.132, 0.8497], ["P", 0.3601, 0.0171, 0.7887], ["O", 0.0379, 0.2144, 0.7526], ["O", 0.4883, 0.4683, 0.7467], ["O", 0.3429, 0.8347, 0.9093], ["Al", 0.8942, 0.7746, 0.7325], ["Al", 0.0829, 0.9061, 0.6756], ["O", 0.074, 0.0315, 0.9578], ["O", 0.5719, 0.7682, 0.8622], ["O", 0.7107, 0.3612, 0.6542], ["O", 0.8549, 0.7424, 0.9622], ["O", 0.6974, 0.6333, 0.9064], ["O", 0.243, 0.0072, 0.7692], ["P", 0.633, 0.8715, 0.837], ["Al", 0.2638, 0.5121, 0.9331], ["O", 0.8786, 0.4132, 0.9265], ["O", 0.7334, 0.6282, 0.7393], ["O", 0.3559, 0.2013, 0.9618], ["Al", 0.3806, 0.7536, 0.7921], ["O", 0.4276, 0.8714, 0.7011], ["Al", 0.3293, 0.6922, 0.7246], ["O", 0.3631, 0.1048, 0.8161], ["O", 0.6952, 0.8205, 0.7676], ["O", 0.9567, 0.917, 0.757], ["O", 0.1993, 0.3017, 0.7954], ["O", 0.7329, 0.1055, 0.7441], ["O", 0.9869, 0.7079, 0.754], ["O", 0.774, 0.4822, 0.8782], ["O", 0.3128, 0.1982, 0.6559], ["O", 0.3036, 0.3368, 0.6995], ["O", 0.4974, 0.5806, 0.8022], ["Al", 0.0135, 0.8327, 0.9425], ["Al", 0.6351, 0.9058, 0.7433], ["Al", 0.0547, 0.4908, 0.8136], ["O", 0.7278, 0.6007, 0.794], ["P", 0.0017, 0.5552, 0.9332], ["O", 0.9944, 0.9756, 0.6538], ["Al", 0.3166, 0.4656, 0.812], ["O", 0.6477, 0.8146, 0.9588], ["Al", 0.997, 0.8323, 0.8462], ["O", 0.587, 0.5203, 0.8574], ["O", 0.2003, 0.3513, 0.957], ["O", 0.7342, 0.8284, 0.8219], ["O", 0.538, 0.1793, 0.7168], ["O", 0.4605, 0.0244, 0.6557], ["O", 0.3676, 0.7345, 0.6546], ["Al", 0.0201, 0.5129, 0.6915], ["O", 0.3088, 0.8657, 0.7976], ["O", 0.4762, 0.9475, 0.961], ["Al", 0.7483, 0.0566, 0.8859], ["O", 0.6208, 0.4532, 0.6925], ["O", 0.1769, 0.6622, 0.7017], ["O", 0.0236, 0.9964, 0.8593], ["O", 0.2468, 0.9539, 0.6931], ["O", 0.1242, 0.7929, 0.6531], ["Al", 0.6328, 0.196, 0.7481], ["O", 0.2515, 0.5854, 0.8047], ["Al", 0.6536, 0.63, 0.8259], ["O", 0.5481, 0.505, 0.9595], ["Al", 0.6075, 0.6568, 0.9372], ["O", 0.3122, 0.6874, 0.8679], ["O", 0.7731, 0.6154, 0.6528], ["O", 0.5848, 0.2747, 0.9136], ["P", 0.3071, 0.3274, 0.6665], ["O", 0.01, 0.5686, 0.9666], ["O", 0.1482, 0.1512, 0.9026], ["Al", 0.6124, 0.6257, 0.7688], ["O", 0.6137, 0.9246, 0.9076], ["O", 0.3087, 0.6601, 0.9616], ["O", 0.929, 0.8433, 0.6977], ["O", 0.3007, 0.425, 0.8495], ["O", 0.5051, 0.094, 0.7753], ["O", 0.9878, 0.8934, 0.9083], ["Al", 0.2702, 0.8032, 0.6753], ["O", 0.9523, 0.5527, 0.8009], ["Al", 0.8645, 0.9122, 0.7903], ["Al", 0.3632, 0.4811, 0.7243], ["P", 0.7202, 0.5839, 0.877], ["O", 0.5731, 0.2289, 0.8489], ["O", 0.1621, 0.3114, 0.6551], ["O", 0.135, 0.5624, 0.9215], ["P", 0.0451, 0.2355, 0.7859], ["O", 0.7143, 0.0206, 0.8482], ["O", 0.8737, 0.5365, 0.6924], ["O", 0.9889, 0.3322, 0.7933], ["O", 0.646, 0.3154, 0.9632], ["Al", 0.2596, 0.8152, 0.8745], ["O", 0.3821, 0.9924, 0.8623], ["O", 0.941, 0.113, 0.6972], ["O", 0.3795, 0.3309, 0.9172], ["O", 0.7548, 0.1313, 0.9558], ["O", 0.8957, 0.0549, 0.8969], ["O", 0.6769, 0.8416, 0.6559], ["Al", 0.6281, 0.9552, 0.9455], ["O", 0.4268, 0.4597, 0.653], ["O", 0.5271, 0.8578, 0.8144], ["O", 0.4413, 0.6415, 0.7037], ["O", 0.9665, 0.3458, 0.7063], ["O", 0.0232, 0.4512, 0.6555], ["O", 0.9853, 0.8575, 0.8082], ["Al", 0.8384, 0.9424, 0.681], ["Al", 0.3004, 0.3232, 0.8829], ["Al", 0.9114, 0.1909, 0.7277], ["O", 0.1787, 0.8489, 0.9599], ["Al", 0.2037, 0.5006, 0.8677], ["O", 0.9937, 0.6786, 0.9211], ["Al", 0.6251, 0.4477, 0.7304], ["Al", 0.3089, 0.8128, 0.9465], ["O", 0.0534, 0.4525, 0.8496]]}, "definitions": "The barrier for holes is the channel's valence edge less the insulator's, and that for electrons is the insulator's conduction edge less the channel's. By our own rule, the glass's valence edge passes over one filled level for every 20 anions, which in oxides usually puts it 0.2 to 0.7 eV under the highest, and with nitrogen can put it further. Its conduction edge passes over up to as many empty levels that are spread over fewer than ten atoms.", "run_times": ["r²SCAN and HSE06 on the channel's crystal (4 atoms): 11 s on 16 vCPUs (Intel Xeon).", "melt, quench and vibrations of the glass with PET-MAD, 6 runs (119 atoms): 1,137 to 1,260 s each on 4 vCPUs (Intel Xeon).", "r²SCAN relaxation of the glass in the DFT code, 6 runs (119 atoms): 108 to 383 s each on 16 vCPUs (AMD EPYC, Intel Xeon).", "levels of the glass in the DFT code, once with HSE06 and twice with dielectric-dependent PBE0, 6 runs (119 atoms): 293 to 445 s each on 16 vCPUs (AMD EPYC).", "melt and quench of the insulator on the channel with PET-MAD, 10 runs (301 atoms): 725 to 1,901 s each on 16 vCPUs (AMD EPYC, Intel Xeon).", "r²SCAN relaxation of the stack in the DFT code, 10 runs (391 atoms): 341 to 1,658 s each on 16 vCPUs (AMD EPYC, Intel Xeon)."]}